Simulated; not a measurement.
{"formula": "Cs2NaBAs2", "space_group": "C2/m", "property": "refractive index and optical absorption", "method": {"name": "r²SCAN+rVV10 by independent particles, moved to HSE06's gap, without excitons, local fields, phonons or spin–orbit coupling", "program": "dft", "known_error": "In our tests on 54 crystals with direct gaps over 1.2 eV, it missed the refractive index measured below the gap by 3% on average, while Abbe numbers were about a quarter too high, and absorption near the edge was often only half the measured."}, "notes": ["Local fields, which are strong in a molecule or a molecular ion, would lower the index most along its bonds, and can halve the birefringence.", "The onsets share the error of HSE06's gap. In our tests on 150 semiconductors to which it gave 1 to 4 eV, HSE06 missed the measured gap by 0.3 eV on average, and was up to about 1 eV too narrow in ionic ones.", "Coordinates of k are in the reciprocal axes of the conventional cell.", "The remaining notes are on the crystal's structure and ground state.", "The gap in r²SCAN+rVV10 is typically 20 to 30% too narrow, by our tests."], "values": {"refractive_index_at_long_wavelengths": 2.29, "electronic_permittivity": 5.24, "refractive_index_at_589_nm": 2.66, "refractive_index_at_589_nm_by_polarisation": {"along b": 2.21, "at 49° from c": 2.8, "at 20° from a": 2.91}, "birefringence_at_long_wavelengths": 0.369, "birefringence_at_589_nm": 0.701, "abbe_number": null, "onset_of_direct_absorption_at_1_per_μm_eV": 2.46, "onset_above_band_gap_eV": 0.26, "onset_of_direct_absorption_at_10_per_μm_eV": 2.59, "direct_absorption_at_589_nm_per_μm": 0, "efficiency_of_an_ideal_solar_cell_0.5_μm_thick_by_direct_absorption_percent": 11.6}, "structure": {"cell": {"a": 12.957, "b": 5.433, "c": 12.958, "beta": 118.45}, "sites": [["Cs", "4i", 0.0887, 0, 0.4034], ["Cs", "4i", 0.3347, 0, 0.8232], ["Na", "4i", 0.3378, 0, 0.1245], ["B", "2a", 0, 0, 0], ["B", "2d", 0, 0.5, 0.5], ["As", "4i", 0.0903, 0, 0.9224], ["As", "4i", 0.357, 0, 0.3618]], "relaxed_in": "r²SCAN+rVV10", "starting_structure": "a calculated one from the Alexandria database"}, "ground_state": {"method": "r²SCAN+rVV10", "program": "dft", "energy_above_hull_meV_per_atom": 17, "magnetic_order": "none"}, "notes_on_the_results": {"notes": ["Every transition is moved up by 0.34 eV, which makes the least direct gap 2.45 eV, as in HSE06. The band gap in HSE06 is 2.20 eV, and without phonons nothing is absorbed between the two.", "The transition across r²SCAN+rVV10's least direct gap, at the zone-boundary point k = (0.5, 0.5, −0.5), is weak: its Kane energy 2|p|²/m is 0.98 eV, as a mean over polarisations. The first transition at that point whose mean Kane energy is 1 eV or more lies 0.09 eV higher.", "The polarisations' onsets lie close together: their spread, from where one reaches 1 per μm to where all do, is 0.08 eV.", "Up to 9 eV, the mean ε₂, smoothed by 0.1 eV, has peaks of 6.7 at 2.9 eV, 4.9 at 5.1 eV and 4.2 at 7.1 eV.", "The mean index rises by 0.8179 from 656 to 486 nm, for an Abbe number of 2.0, which doesn't count, since the crystal absorbs at or near those wavelengths.", "Sunlight (AM1.5G) offers 10.6 mA/cm² above the band gap of 2.20 eV, of which a film 500 nm thick on a mirror, with no reflection at its front, absorbs 6.7 by direct transitions. With only the radiative loss of a perfect absorber with that gap, a film's efficiency would be 11.6%."]}, "run_times": {"this_property": ["HSE06 single point with band energies (12 atoms, 25 k-points, bands at 5 k-points): 22 s on 16 vCPUs (Intel Xeon).", "r²SCAN+rVV10 single point with independent-particle optics (12 atoms, 50 k-points, 129 bands, k·p interpolation between the k-points): 2.2 min on 4 vCPUs (Intel Xeon).", "r²SCAN+rVV10 single point with independent-particle optics (12 atoms, 50 k-points, 1 k-point for the optics, 25 empty bands): 76 s on 4 vCPUs (Intel Xeon).", "Together these used 20 vCPU-minutes."]}}